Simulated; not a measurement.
{"formula": "AcTeF", "space_group": "P6_3/mmc", "property": "Bader charges", "method": {"name": "r²SCAN+rVV10, with Bader's analysis of the density", "program": "our DFT code", "known_error": "In our tests on over 100 crystals, our DFT code's and VASP's mean charges of an element differed by 0.01 e in the median, and by about 0.3 e at most, in perchlorates, where our DFT code's match a calculation with all the electrons."}, "notes": ["A Bader charge is not an oxidation state: in a salt it's usually smaller, and in an alloy it also counts how the atoms share the space.", "Our own script averages the atoms' charges, and gives any maximum of the density on a bond between two like atoms of a non-metal or metalloid to those atoms.", "The values leave out spin–orbit coupling.", "The remaining notes are on the crystal's structure and ground state.", "The gap in r²SCAN+rVV10 is typically 20 to 30% too narrow, by our tests.", "With spin–orbit coupling a gap in r²SCAN+rVV10 is usually too narrow, so it needn't be nearer the real one than the gap without."], "structure": {"cell": {"a": 4.44, "c": 9.213}, "sites": [["Ac", "2c", "1/3", "2/3", 0.25], ["Te", "2a", 0, 0, 0], ["F", "2d", "1/3", "2/3", 0.75]], "relaxed_in": "r²SCAN+rVV10", "starting_structure": "a calculated one from the Alexandria database"}, "values": {"mean_charges_e": {"Ac": 2.14, "Te": -1.27, "F": -0.87}, "mean_basin_volumes_Å3": {"Ac": 23.7, "Te": 41.7, "F": 13.2}}, "ground_state": {"method": "r²SCAN+rVV10", "program": "our DFT code", "energy_above_hull_meV_per_atom": 0, "magnetic_order": "none"}, "run_times": {"this_property": ["Our DFT code, r²SCAN+rVV10 single point with Bader charges (6 atoms, 324 k-points): 27 s on 4 vCPUs (Intel Xeon)."]}}